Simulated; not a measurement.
{"material": "Er₅Ga₃ on 4H-SiC(000-1)", "family": "contacts to silicon carbide", "design": {"semiconductor": "4H-SiC", "face": "(000-1)", "contact": "Er5Ga3"}, "name": "Er₅Ga₃ on 4H-SiC(000-1)", "semiconductor": "4H-SiC", "semiconductor_face": "(000-1)", "contact": "Er5Ga3", "contact_structure": "relaxed from COD 1525047", "contact_space_group": "P6_3/mcm", "spin": "none, so any magnetic order is left out", "terminating_element": null, "segregated_element": null, "method": "Periodic cells of alternating semiconductor and contact, each with two interfaces and its own orientation of the contact, which takes the strain. The learned potential PET-MAD chose each cell's endings and arrangement. Our DFT code then relaxed all but the semiconductor's middle in r²SCAN (PAW, 480 eV). A barrier joins r²SCAN's Fermi level to the bulk's HSE06 band edges through the electrostatic potential in that middle, with spin–orbit coupling in the valence edge. It is the named face's, and the interface energy is the mean of that face's and the opposite one's. The interface energy is against the bulk semiconductor and the strained contact, whose strain energy is the learned potential's, at the chemical potentials given, which are in the middle of any range that is left free, and against the pure element for any added atoms. That with no reservoir has each cell at the potentials that favour it least, of those that the two crystals allow. A relaxation has settled once its forces are under 0.12 eV/Å and the next step promises under 0.03 eV, or once they are under 0.35 eV/Å and two steps have gained under 0.03 eV.", "check_against_measurements": {"summary": "This method failed its comparison with measurements on such contacts. Against 8 published barriers of cleanly laid or reacted contacts on bare 6H-SiC, it was 0.39 eV off (root mean square), and 0.18 eV too high on average. Seven more, on oxygen-covered 3C-SiC, were 0.71 eV too low. Over all 15, the difference between two contacts was 0.51 eV off, which is worse than the 0.41 eV of predicting none, and had the right sign in only 12 of 23 pairs that differ by 0.2 eV or more. Most compounds, and interface energies, are unchecked. The calculated gaps are 0.11 to 0.14 eV under the measured ones in Hara's thesis (Kyoto University). So these values are this method's, and aren't known to be a real contact's.", "properties": {}}, "known_limit": "Where our DFT code holds a lanthanide's 4f shell in the core, it uses pslibrary's PAW files with an added f projector. That projector was set by agreement with VASP, so a repeat in VASP isn't wholly independent.", "notes": ["with one cell, the barrier is that of the arrangement found, and another search could give a different one", "on this polar face the barrier is rough, as the potential's slope in the semiconductor's middle is followed in a straight line to the face", "the 4f electrons of Er are held in the core, as for a trivalent atom", "every interface is clean and at 0 K; the search lets the outer 3 to 4 Å of each crystal mix, which for a reactive metal can take up most or all of the contact, as that may be only 11 Å thick", "the search is short and can miss the lowest arrangement, and the barriers have no image lowering or band bending", "the k-mesh is shifted to leave out the zone's centre, so states at a band's very edge aren't sampled; a negative barrier means that the Fermi level lies in the band, and its size is rough", "VASP supplied the band edges' small steps from the k-mesh to the true extrema, and the spin–orbit shift", "the learned potential was given Y in place of Er", "the search could add or remove outer atoms, so the element that meets the contact needn't be the one that usually ends this face"], "caution": "Some of these results are doubtful; see the notes after them.", "electron_barrier_eV": 1.92, "hole_barrier_eV": 1.22, "hse06_band_gap_eV": 3.14, "interface_energy_J_per_m2": 1.12, "interface_energy_with_no_reservoir_J_per_m2": 1.23, "values_are": "means over the cells", "cells_without_a_result": 0, "barrier_standard_error_eV": 0.27, "barrier_standard_error_is": "from the 0.27 eV by which such a contact's cells usually scatter", "chemical_potentials_against_the_elements_eV": {"Si": -0.36, "C": -0.36, "Er": -0.46, "Ga": -0.77}, "cells": [{"contact_face": "(0001)", "contact_strains_percent": [-4.1, -4.1], "area_angstrom2": 57.4, "formula": "C63Er26Ga15Si62", "electron_barrier_eV": 1.92, "hole_barrier_eV": 1.22, "interface_energy_J_per_m2": 1.12, "rough_electron_barrier_at_the_opposite_face_eV": 1.52, "k_mesh": [4, 4, 1], "largest_force_eV_per_angstrom": 0.174, "relaxation_settled": true, "thickest_mixed_layer_angstrom": 0.0, "contact_atoms": 41, "contact_atoms_over_3.6_angstrom_from_the_semiconductors": 29, "structure_from_the_learned_potential": {"lattice_angstrom": [[6.152, 5.327, 0.0], [-7.689, 2.664, 0.0], [-4.471, -1.709, 40.566]], "species": ["Er", "Er", "Ga", "Ga", "Er", "Ga", "Er", "Si", "Si", "Si", "Si", "Si", "Si", "C", "C", "C", "C", "C", "C", "C", "Si", "Si", "Si", "Si", "Si", "Si", "Si", "C", "C", "C", "C", "C", "C", "C", "Si", "Si", "Si", "Si", "Si", "Si", "Si", "C", "C", "C", "C", "C", "C", "C", "Si", "Si", "Si", "Si", "Si", "Si", "Si", "C", "C", "C", "C", "C", "C", "C", "Si", "Si", "Si", "Si", "Si", "Si", "Si", "C", "C", "C", "C", "C", "C", "C", "Si", "Si", "Si", "Si", "Si", "Si", "Si", "C", "C", "C", "C", "C", "C", "C", "Si", "Si", "Si", "Si", "Si", "Si", "Si", "C", "C", "C", "C", "C", "C", "C", "Si", "Si", "Si", "Si", "Si", "Si", "Si", "C", "C", "C", "C", "C", "C", "C", "Si", "Si", "Si", "Si", "Si", "Si", "Si", "C", "C", "C", "C", "C", "C", "C", "Er", "Er", "Er", "Er", "Ga", "Ga", "Ga", "Er", "Er", "Er", "Ga", "Er", "Er", "Ga", "Er", "Ga", "Er", "Er", "Ga", "Er", "Ga", "Er", "Er", "Ga", "Er", "Er", "Ga", "Er", "Er", "Ga", "Er", "Ga", "Er", "Er"], "cartesian_positions_angstrom": [[1.157, 1.077, -12.96], [1.843, 6.484, -12.982], [4.558, 5.577, -12.803], [0.612, 3.895, -12.698], [-1.52, 5.872, -12.728], [-3.682, 3.964, -12.588], [-1.532, 2.653, -10.962], [6.068, 5.291, -10.4], [0.105, 5.267, -10.384], [-4.608, 2.769, -10.392], [3.159, 5.321, -10.376], [1.502, 2.743, -10.372], [-3.135, 5.253, -10.334], [-1.511, 6.152, -9.893], [1.59, 6.271, -9.883], [-6.214, 3.571, -9.884], [3.069, 3.558, -9.806], [-1.528, 0.748, -9.659], [0.112, 3.624, -9.645], [-3.192, 3.6, -9.637], [-1.54, 6.195, -7.912], [1.562, 6.231, -7.905], [-6.171, 3.571, -7.905], [3.072, 3.559, -7.871], [-1.536, 0.883, -7.851], [0.003, 3.559, -7.844], [-3.083, 3.552, -7.836], [-0.001, 7.107, -7.317], [4.624, 4.418, -7.248], [-4.642, 4.448, -7.244], [1.55, 4.466, -7.244], [-0.001, 1.777, -7.242], [-1.539, 4.446, -7.242], [-3.075, 1.774, -7.237], [0.002, 1.775, -5.35], [1.546, 4.451, -5.35], [-4.626, 4.444, -5.35], [4.619, 4.428, -5.352], [-3.077, 1.775, -5.348], [-1.536, 4.446, -5.35], [0.002, 7.105, -5.376], [-6.155, 3.547, -4.723], [3.076, 3.553, -4.715], [-3.078, 3.556, -4.724], [-1.529, 6.218, -4.723], [-1.538, 0.884, -4.723], [0.004, 3.554, -4.724], [1.534, 6.222, -4.722], [-6.152, 3.552, -2.832], [3.076, 3.552, -2.832], [-3.076, 3.552, -2.832], [-1.538, 6.215, -2.832], [-1.538, 0.888, -2.832], [0.0, 3.552, -2.832], [1.538, 6.215, -2.832], [-4.614, 2.664, -2.209], [-3.076, 5.327, -2.209], [-1.538, 2.664, -2.209], [0.0, 5.327, -2.209], [0.0, 0.0, -2.209], [1.538, 2.664, -2.209], [3.076, 5.327, -2.209], [-4.614, 2.664, -0.315], [-3.076, 5.327, -0.315], [-1.538, 2.664, -0.315], [0.0, 5.327, -0.315], [0.0, 0.0, -0.315], [1.538, 2.664, -0.315], [3.076, 5.327, -0.315], [-6.152, 3.552, 0.315], [3.076, 3.552, 0.315], [-3.076, 3.552, 0.315], [-1.538, 6.215, 0.315], [-1.538, 0.888, 0.315], [0.0, 3.552, 0.315], [1.538, 6.215, 0.315], [-6.152, 3.552, 2.203], [3.076, 3.552, 2.203], [-3.076, 3.552, 2.203], [-1.538, 6.215, 2.203], [-1.538, 0.888, 2.203], [0.0, 3.552, 2.203], [1.538, 6.215, 2.203], [0.0, 1.776, 2.826], [1.538, 4.44, 2.826], [-4.614, 4.44, 2.826], [4.614, 4.44, 2.826], [-3.076, 1.776, 2.826], [-1.538, 4.44, 2.826], [0.0, 7.103, 2.826], [0.004, 1.776, 4.724], [1.536, 4.44, 4.724], [-4.616, 4.438, 4.725], [4.614, 4.435, 4.722], [-3.075, 1.776, 4.723], [-1.537, 4.437, 4.726], [0.0, 7.106, 4.724], [-6.153, 3.552, 5.366], [3.072, 3.548, 5.35], [-3.079, 3.551, 5.353], [-1.535, 6.215, 5.352], [-1.534, 0.884, 5.343], [0.003, 3.55, 5.359], [1.536, 6.218, 5.351], [-1.531, 0.881, 7.228], [3.07, 3.546, 7.24], [-1.532, 6.211, 7.244], [1.53, 6.22, 7.242], [-3.081, 3.552, 7.246], [0.004, 3.542, 7.258], [-6.154, 3.551, 7.269], [3.076, 5.329, 7.815], [-1.543, 2.65, 7.836], [-3.072, 5.338, 7.845], [0.002, 5.321, 7.867], [-4.62, 2.662, 7.874], [-1.54, 7.98, 7.875], [1.54, 2.659, 7.899], [3.078, 5.344, 9.694], [-1.599, 2.662, 9.734], [-3.093, 5.374, 9.75], [0.024, 5.266, 9.782], [-1.57, 7.941, 9.785], [-4.576, 2.699, 9.791], [1.58, 2.681, 9.839], [-3.073, 3.605, 10.348], [-0.054, 3.517, 10.405], [1.58, 6.194, 10.404], [-1.569, 0.876, 10.413], [3.101, 3.603, 10.419], [-1.504, 6.177, 10.462], [-6.175, 3.527, 10.466], [-0.074, 1.823, 12.07], [0.255, 7.034, 12.153], [-2.1, 4.541, 12.308], [3.172, 5.072, 12.475], [0.626, 4.024, 13.887], [-3.604, 2.47, 13.923], [-1.785, 7.724, 14.307], [-5.298, 4.597, 14.701], [0.655, 6.209, 15.637], [-1.33, 2.398, 15.556], [-6.937, 3.26, 16.815], [-2.991, 6.715, 16.86], [-4.041, 3.473, 17.696], [2.639, 5.993, 17.887], [1.389, 3.396, 17.716], [-1.306, 4.387, 17.858], [-1.072, 1.567, 19.131], [-0.098, 6.691, 19.138], [0.147, 3.902, 20.468], [-2.551, 4.892, 20.701], [-3.797, 2.252, 20.524], [2.932, 4.779, 20.782], [-5.851, 4.251, 21.329], [-1.896, 7.672, 21.441], [0.321, 6.015, 22.618], [-1.623, 2.155, 22.62], [-7.021, 3.219, 23.885], [-3.064, 6.634, 24.04], [-4.17, 3.441, 24.574], [2.578, 5.909, 24.482], [1.293, 3.299, 24.637], [-1.426, 4.343, 24.6], [-1.354, 1.716, 26.074], [0.042, 6.477, 26.034]]}, "structure_relaxed_in_r2scan": {"lattice_angstrom": [[6.152, 5.327, 0.0], [-7.689, 2.664, 0.0], [-4.436, -1.677, 39.945]], "species": ["Er", "Er", "Ga", "Ga", "Er", "Ga", "Er", "Si", "Si", "Si", "Si", "Si", "Si", "C", "C", "C", "C", "C", "C", "C", "Si", "Si", "Si", "Si", "Si", "Si", "Si", "C", "C", "C", "C", "C", "C", "C", "Si", "Si", "Si", "Si", "Si", "Si", "Si", "C", "C", "C", "C", "C", "C", "C", "Si", "Si", "Si", "Si", "Si", "Si", "Si", "C", "C", "C", "C", "C", "C", "C", "Si", "Si", "Si", "Si", "Si", "Si", "Si", "C", "C", "C", "C", "C", "C", "C", "Si", "Si", "Si", "Si", "Si", "Si", "Si", "C", "C", "C", "C", "C", "C", "C", "Si", "Si", "Si", "Si", "Si", "Si", "Si", "C", "C", "C", "C", "C", "C", "C", "Si", "Si", "Si", "Si", "Si", "Si", "Si", "C", "C", "C", "C", "C", "C", "C", "Si", "Si", "Si", "Si", "Si", "Si", "Si", "C", "C", "C", "C", "C", "C", "C", "Er", "Er", "Er", "Er", "Ga", "Ga", "Ga", "Er", "Er", "Er", "Ga", "Er", "Er", "Ga", "Er", "Ga", "Er", "Er", "Ga", "Er", "Ga", "Er", "Er", "Ga", "Er", "Er", "Ga", "Er", "Er", "Ga", "Er", "Ga", "Er", "Er"], "cartesian_positions_angstrom": [[1.161, 1.03, -12.804], [1.783, 6.451, -12.786], [4.506, 5.599, -12.802], [0.564, 3.84, -12.742], [-1.506, 5.892, -12.632], [-3.668, 3.943, -12.548], [-1.529, 2.649, -10.899], [6.093, 5.274, -10.395], [0.1, 5.281, -10.385], [-4.63, 2.758, -10.379], [3.169, 5.3, -10.391], [1.517, 2.747, -10.378], [-3.158, 5.261, -10.333], [-1.52, 6.139, -9.88], [1.597, 6.266, -9.876], [-6.217, 3.573, -9.855], [3.066, 3.559, -9.771], [-1.519, 0.742, -9.672], [0.114, 3.625, -9.661], [-3.194, 3.597, -9.651], [-1.545, 6.188, -7.907], [1.567, 6.223, -7.903], [-6.172, 3.574, -7.898], [3.07, 3.556, -7.859], [-1.532, 0.879, -7.858], [0.003, 3.557, -7.85], [-3.084, 3.548, -7.84], [0.001, 7.103, -7.32], [4.624, 4.419, -7.243], [-4.636, 4.443, -7.237], [1.547, 4.461, -7.238], [-0.001, 1.777, -7.239], [-1.539, 4.44, -7.24], [-3.073, 1.771, -7.238], [0.001, 1.775, -5.349], [1.544, 4.45, -5.348], [-4.626, 4.442, -5.348], [4.619, 4.429, -5.351], [-3.077, 1.773, -5.348], [-1.538, 4.443, -5.35], [0.0, 7.103, -5.374], [-6.155, 3.545, -4.725], [3.076, 3.553, -4.717], [-3.079, 3.554, -4.724], [-1.531, 6.216, -4.725], [-1.538, 0.884, -4.723], [0.003, 3.554, -4.724], [1.533, 6.222, -4.724], [-6.152, 3.552, -2.832], [3.076, 3.552, -2.832], [-3.076, 3.552, -2.832], [-1.538, 6.215, -2.832], [-1.538, 0.888, -2.832], [0.0, 3.552, -2.832], [1.538, 6.215, -2.832], [-4.614, 2.664, -2.209], [-3.076, 5.327, -2.209], [-1.538, 2.664, -2.209], [0.0, 5.327, -2.209], [0.0, 0.0, -2.209], [1.538, 2.664, -2.209], [3.076, 5.327, -2.209], [-4.614, 2.664, -0.315], [-3.076, 5.327, -0.315], [-1.538, 2.664, -0.315], [0.0, 5.327, -0.315], [0.0, 0.0, -0.315], [1.538, 2.664, -0.315], [3.076, 5.327, -0.315], [-6.152, 3.552, 0.315], [3.076, 3.552, 0.315], [-3.076, 3.552, 0.315], [-1.538, 6.215, 0.315], [-1.538, 0.888, 0.315], [0.0, 3.552, 0.315], [1.538, 6.215, 0.315], [-6.152, 3.552, 2.203], [3.076, 3.552, 2.203], [-3.076, 3.552, 2.203], [-1.538, 6.215, 2.203], [-1.538, 0.888, 2.203], [0.0, 3.552, 2.203], [1.538, 6.215, 2.203], [0.0, 1.776, 2.826], [1.538, 4.44, 2.826], [-4.614, 4.44, 2.826], [4.614, 4.44, 2.826], [-3.076, 1.776, 2.826], [-1.538, 4.44, 2.826], [0.0, 7.103, 2.826], [0.004, 1.776, 4.725], [1.537, 4.44, 4.724], [-4.615, 4.436, 4.725], [4.615, 4.435, 4.722], [-3.075, 1.776, 4.724], [-1.536, 4.437, 4.728], [0.0, 7.106, 4.725], [-6.152, 3.552, 5.368], [3.073, 3.547, 5.352], [-3.078, 3.55, 5.356], [-1.533, 6.215, 5.354], [-1.533, 0.883, 5.344], [0.005, 3.55, 5.362], [1.536, 6.218, 5.353], [-1.53, 0.884, 7.228], [3.074, 3.545, 7.241], [-1.53, 6.212, 7.246], [1.53, 6.222, 7.244], [-3.078, 3.551, 7.25], [0.007, 3.544, 7.26], [-6.151, 3.551, 7.272], [3.077, 5.331, 7.82], [-1.538, 2.649, 7.841], [-3.067, 5.338, 7.852], [0.006, 5.324, 7.878], [-4.618, 2.661, 7.888], [-1.539, 7.982, 7.882], [1.543, 2.66, 7.908], [3.086, 5.336, 9.683], [-1.594, 2.665, 9.731], [-3.097, 5.368, 9.75], [0.024, 5.274, 9.785], [-1.571, 7.947, 9.788], [-4.568, 2.695, 9.802], [1.589, 2.688, 9.841], [-3.068, 3.597, 10.355], [-0.054, 3.526, 10.413], [1.589, 6.192, 10.436], [-1.57, 0.878, 10.434], [3.108, 3.604, 10.426], [-1.505, 6.182, 10.484], [-6.171, 3.53, 10.483], [-0.059, 1.848, 12.022], [0.212, 7.041, 12.104], [-2.127, 4.534, 12.265], [3.141, 5.148, 12.392], [0.658, 4.103, 13.8], [-3.668, 2.495, 13.97], [-1.719, 7.849, 14.334], [-5.347, 4.664, 14.642], [0.612, 6.212, 15.616], [-1.268, 2.479, 15.443], [-6.933, 3.301, 16.748], [-3.041, 6.782, 16.806], [-4.022, 3.489, 17.452], [2.601, 6.047, 17.809], [1.37, 3.436, 17.627], [-1.309, 4.454, 17.607], [-1.105, 1.623, 18.962], [-0.122, 6.654, 18.974], [0.164, 3.848, 20.404], [-2.536, 4.823, 20.424], [-3.792, 2.184, 20.267], [2.953, 4.712, 20.582], [-5.832, 4.198, 21.013], [-1.902, 7.635, 21.149], [0.34, 6.053, 22.307], [-1.63, 2.112, 22.324], [-7.052, 3.219, 23.558], [-3.076, 6.642, 23.753], [-4.158, 3.472, 24.158], [2.578, 5.96, 24.193], [1.298, 3.342, 24.148], [-1.402, 4.333, 24.237], [-1.316, 1.741, 25.676], [0.004, 6.484, 25.599]]}}], "notes_on_the_results": {"notes": ["the search could add or remove atoms at the chemical potentials given, as if from a reservoir, and the interface energy includes what that gained; had the two crystals been their only source, with pure elements left over, the same cells would give 1.23 J/m², or less if those elements reacted in turn", "the learned potential has this contact's own cell up to 4% from r²SCAN's, so its choice of cells, and the strain energy that the interface energy rests on, are less sure"]}, "run_times": ["structure search with the learned potential PET-MAD (166 atoms): 861 s on 16 vCPUs (AMD EPYC).", "r²SCAN relaxation in our DFT code (166 atoms): 338 s on 16 vCPUs (AMD EPYC).", "r²SCAN single point in our DFT code (166 atoms): 590 s on 16 vCPUs (AMD EPYC)."]}